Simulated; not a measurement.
{"formula": "MnSnO4", "space_group": "Cmmm", "property": "relaxed structure and formation energy", "method": {"name": "r²SCAN+U (U = 1.7 eV on Mn)", "program": "dft", "known_error": "On oxides and halides with a U in our tests, it missed measured formation enthalpies by 0.03 eV per atom and volumes by 1% on average. Its competing phases and elements may have used any of our builds. Put on one zero, their energies agreed within 0.13 meV per atom in nine of ten, but about one magnetic run in fifty ended in another state."}, "notes": ["A learned potential took the relaxation's first steps, and DFT finished it. No distortion of lower symmetry was looked for, except any that an order of spins or orbitals brings, so the crystal may be unstable against one.", "The values with spin–orbit coupling rest on a further run, with no atom moved and the spins started along c. All the others leave it out.", "The hull is built from a list of measured and predicted phases of these elements, in the same method. Most of those were relaxed by a learned potential and then loosely by DFT, which in a few left the potential's cell as it was.", "The energies of the metals with a U, and of O₂, F₂ and Cl₂, each have a shift that is fitted to measured formation enthalpies.", "A label such as O1 counts that element's sites, in the structure's order.", "The formation energy is relative to Mn's fitted energy, grey Sn and O₂'s fitted energy.", "Its gap is called direct or indirect in the zone of the magnetic cell, which is twice as large as the crystal's primitive cell and folds its bands.", "In our tests on oxides, the gap in r²SCAN with a U missed measured ones by 0.5 eV on average, and was about as often too wide as too narrow.", "r²SCAN+U can choose the wrong magnetic order, or give one to a crystal that really has none."], "values": {"formation_energy_eV_per_atom": -1.852, "energy_above_hull_meV_per_atom": 57, "band_gap_eV": 1.2, "gap_is_direct": false, "least_direct_gap_eV": 1.64, "density_g_per_cm3": 6.15, "volume_Å3_per_atom": 10.7, "magnetic_order": "antiferromagnetic", "kind_of_order_is_decided_in_this_method": true, "net_moment_μB_per_formula_unit": 0.0, "formation_energy_with_spin_orbit_eV_per_atom": -1.848, "band_gap_with_spin_orbit_eV": 1.2, "dimensions_of_bonding": 3, "is_polar": false, "nearest_neighbours_Å": {"Mn–O": 1.89, "Sn–O": 2.02}, "neighbours": {"Mn": "6 O (2 at 1.89 and 4 at 1.94 Å) [MnO₆ octahedron, angles 76 to 104°]", "Sn": "6 O (4 at 2.02 and 2 at 2.08 Å) [SnO₆ octahedron, angles 82 to 98°]", "O1": "1 Mn at 1.89 Å and 2 Sn at 2.02 Å", "O2": "2 Mn at 1.94 Å and 1 Sn at 2.08 Å"}, "shortest_distances_of_other_pairs_Å": {"Mn–Mn": 3.06, "Sn–Sn": 3.06, "Mn–Sn": 3.56}, "lowest_mixture_of_other_formulas": [{"formula": "MnO2", "space_group": "P4_2/mnm", "share_of_atoms": 0.5, "formation_energy_eV_per_atom": -1.836, "structure_is_from": "the Materials Project"}, {"formula": "SnO2", "space_group": "P4_2/mnm", "share_of_atoms": 0.5, "formation_energy_eV_per_atom": -1.968, "structure_is_from": "the Materials Project"}], "energy_above_that_mixture_meV_per_atom": 50}, "structure": {"cell": {"a": 6.43, "b": 6.527, "c": 3.059}, "sites": [["Mn", "2a", 0, 0, 0], ["Sn", "2c", 0.5, 0, 0.5], ["O", "4g", 0.2937, 0, 0], ["O", "4j", 0, 0.1817, 0.5]], "relaxed_in": "r²SCAN+U (U = 1.7 eV on Mn)", "before_relaxation": {"source": "a calculated one, made by putting other elements into a structure from the Materials Project or the Crystallography Open Database and relaxing it with the learned potential PET-OMat", "space_group": "Cmmm", "cell": {"a": 6.529, "b": 6.626, "c": 3.108}, "sites": [["Mn", "2a", 0, 0, 0], ["Sn", "2c", 0.5, 0, 0.5], ["O", "4g", 0.2944, 0, 0], ["O", "4j", 0, 0.1812, 0.5]]}}, "notes_on_the_results": {"notes": ["Through its 6 O, Mn shares edges with 2 Mn, and corners with 8 Sn. Through its 6 O, Sn shares edges with 2 Sn, and corners with 8 Mn.", "The crystal lies 57 meV per atom above another structure of this formula, one from our own calculations in space group Pbcn. That structure has a formation energy of −1.909 eV per atom and 10.5 Å³ per atom, and is listed with 24 atoms in its primitive cell. On its own mesh of k-points, that structure's gap is 2.3 eV in r²SCAN+U (a full calculation may find another magnetic order, and a gap that differs by about 1 eV).", "The relaxed crystal is itself among the listed phases, one built by analogy.", "Occupations of the d shells' natural orbitals, out of 1 for each spin, with U = 1.7 eV on Mn: Mn, majority 0.99 × 3, 0.50, 0.47 and minority 0.32, 0.30, 0.14, 0.13, 0.07."]}, "run_times": {"relaxation_and_ground_state": ["r²SCAN+U single point, 21 runs: from 5 s (6 atoms, 180 k-points, light settings) to 17 s (24 atoms, 50 k-points, spin-polarised, light settings) on 4 vCPUs (AMD EPYC), summing to 3.0 min.", "r²SCAN+U single point, 2 runs (spin-polarised): 8 s (24 atoms, 48 k-points, light settings) and 9 s (12 atoms, 288 k-points) on 16 vCPUs (AMD EPYC).", "r²SCAN+U search for the lowest filling of the orbitals (6 atoms, 54 k-points, spin-polarised, light settings): 5 s on 4 vCPUs (AMD EPYC).", "r²SCAN+U relaxation (6 atoms, 300 k-points, spin-polarised, 6 steps): 17 s on 4 vCPUs (AMD EPYC).", "r²SCAN+U single point with band energies, 3 runs (12 atoms, 288 k-points, spin-polarised): from 11 s (bands at 21 k-points) to 17 s (bands at 157 k-points) on 16 vCPUs (AMD EPYC), summing to 40 s.", "r²SCAN+U single point with band energies (12 atoms, 60 k-points, bands at 15 k-points, spin-polarised): 11 s on 4 vCPUs (AMD EPYC).", "r²SCAN+U+SOC single point with band energies (12 atoms, 60 k-points, bands at 15 k-points): 13 s on 16 vCPUs (AMD EPYC).", "Together these used 33 vCPU-minutes."]}}